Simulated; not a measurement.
{"formula": "Ba2(CO3)F2", "space_group": "Pbcn", "property": "relaxed structure and formation energy", "method": {"name": "r²SCAN", "program": "dft", "known_error": "On oxides and halides in our tests, it missed measured formation enthalpies by 0.07 eV per atom and volumes by 1% on average. Its competing phases and elements may have used one too. Put on one zero, their energies agreed within 0.13 meV per atom in nine of ten, but about one magnetic run in fifty ended in another state."}, "notes": ["A learned potential took the relaxation's first steps, and DFT finished it. No distortion of lower symmetry was looked for, except any that an order of spins or orbitals brings, so the crystal may be unstable against one.", "The hull is built from a list of measured and predicted phases of these elements, in the same method. Most of those were relaxed by a learned potential and then loosely by DFT, which in a few left the potential's cell as it was.", "A label such as O1 counts that element's sites, in the structure's order.", "The formation energy is relative to bcc Ba, graphite, O₂ molecules and F₂ molecules.", "Our list of phases has no other structure of this formula, so none was compared.", "The gap in r²SCAN is typically 20 to 30% too narrow, by our tests."], "values": {"formation_energy_eV_per_atom": -3.091, "energy_above_hull_meV_per_atom": 9, "cohesive_energy_eV_per_atom": 5.84, "band_gap_eV": 5.62, "gap_is_direct": true, "least_direct_gap_eV": 5.62, "density_g_per_cm3": 4.82, "volume_Å3_per_atom": 16.05, "magnetic_order": "none", "dimensions_of_bonding": 3, "is_polar": false, "nearest_neighbours_Å": {"C–O": 1.29, "Ba–F": 2.62}, "neighbours": {"Ba": "4 F at 2.62 to 2.72 Å and 5 O at 2.73 to 3.02 Å", "C": "3 O (2 at 1.29 and 1 at 1.30 Å)", "O1": "1 C at 1.30 Å and 4 Ba (2 at 2.97 and 2 at 3.02 Å)", "O2": "1 C at 1.29 Å and 3 Ba (1 at 2.73, 1 at 2.75 and 1 at 2.94 Å)", "F": "4 Ba at 2.62 to 2.72 Å"}, "shortest_distances_of_other_pairs_Å": {"Ba–C": 3.28}, "lowest_mixture_of_other_formulas": [{"formula": "BaCO3", "space_group": "Pnma", "share_of_atoms": 0.625, "formation_energy_eV_per_atom": -2.45, "structure_is_from": "the Materials Project"}, {"formula": "BaF2", "space_group": "Fm-3m", "share_of_atoms": 0.375, "formation_energy_eV_per_atom": -4.183, "structure_is_from": "the Materials Project"}], "energy_above_that_mixture_meV_per_atom": 9}, "structure": {"cell": {"a": 8.36, "b": 8.653, "c": 7.101}, "sites": [["Ba", "8d", 0.1874, 0.1613, 0.0359], ["C", "4c", 0, 0.5152, 0.25], ["O", "4c", 0, 0.6652, 0.25], ["O", "8d", 0.1283, 0.4412, 0.2067], ["F", "8d", 0.1186, 0.1185, 0.4063]], "relaxed_in": "r²SCAN", "before_relaxation": {"source": "a guess, made by putting other elements into another crystal's structure, and relaxing or resizing it with learned potentials", "space_group": "Pbcn", "cell": {"a": 8.33, "b": 8.608, "c": 7.133}, "sites": [["Ba", "8d", 0.1876, 0.1616, 0.0358], ["C", "4c", 0, 0.516, 0.25], ["O", "4c", 0, 0.6668, 0.25], ["O", "8d", 0.1287, 0.4415, 0.2066], ["F", "8d", 0.1188, 0.1182, 0.4052]]}}, "notes_on_the_results": {"notes": ["Through its 5 O and 4 F, Ba shares faces with 2 Ba, edges with 8 Ba and 1 C, and corners with 2 Ba and 3 C. Through its 3 O, C shares edges with 2 Ba, and corners with 6 Ba.", "The relaxed crystal is itself among the listed phases, one built by analogy with a form of Ca₂CO₃F₂.", "No moments survive from a start with parallel spins.", "The band gap is direct, at Γ."]}, "run_times": {"relaxation_and_ground_state": ["The learned potential PET-MAD, first guess at the structure, which DFT may not use (32 atoms): 12 s on 4 vCPUs (Intel Xeon).", "r²SCAN single point, 2 runs (32 atoms): 11 s (72 k-points) and 13 s (24 k-points, spin-polarised) on 16 vCPUs (AMD EPYC).", "r²SCAN relaxation (32 atoms, 24 k-points, 5 steps): 10 s on 16 vCPUs (AMD EPYC).", "r²SCAN single point with band energies (32 atoms, 24 k-points, bands at 60 k-points): 26 s on 16 vCPUs (AMD EPYC).", "r²SCAN single point with band energies (32 atoms, 24 k-points, bands at 5 k-points): 17 s on 4 vCPUs (AMD EPYC).", "Together these used 18 vCPU-minutes."]}}